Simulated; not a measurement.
{"formula": "TaIrAl2", "space_group": "P4/mmm", "property": "Mössbauer parameters", "of": {"nucleus": "193Ir"}, "method": {"name": "r²SCAN", "program": "dft", "known_error": "These runs use's own PAW data, which differ from the ground state's."}, "notes": ["Spin–orbit coupling is left out, which can move the gradients at and beside Ta and Ir. In our tests it moved some heavy elements' by next to nothing, and Bi's in Bi₂Se₃ by over half."], "values": {"sites": {"Ir": {"isomer_shift_mm_per_s": -0.11, "quadrupole_splitting_mm_per_s": 2.1, "Vzz_1e21_V_per_m2": 13.6, "asymmetry": 0, "Vzz_axis": "along c"}}}, "structure": {"cell": {"a": 2.921, "c": 7.015}, "sites": [["Ta", "1a", 0, 0, 0], ["Ir", "1b", 0, 0, 0.5], ["Al", "2h", 0.5, 0.5, 0.2816]], "relaxed_in": "r²SCAN", "starting_structure": "a calculated one from the Alexandria database"}, "ground_state": {"method": "r²SCAN", "program": "dft", "energy_above_hull_meV_per_atom": 74, "magnetic_order": "none"}, "notes_on_the_results": {"notes": ["The parameters are for atoms at rest. Velocities are for the γ ray of 73 keV. The splitting has the sign of eQVzz, for the ground level's tabulated quadrupole moment Q of +751 mb (Stone, IAEA, INDC(NDS)-0833, 2021).", "By Löwdin's projections in the DFT code, Ir's d orbitals hold 8.20 electrons, and dxy + dx²−y² − (dxz + dyz)/2 − dz² is −0.05, with z along the axis of Vzz. These counts move charge from anions to cations, so they compare only between sites with like neighbours, and to about 0.03 electron. A positive imbalance makes Vzz more positive, but uneven p orbitals, which aren't counted, often outweigh it.", "The isomer shift is against Ir metal, from the density at the nucleus by a straight line that is fitted to the measured shifts of 7 sites. So few sites make the known error itself unsure, and five of them are complex ions, which we calculated in salts of our own choice."]}, "run_times": {"this_property": ["r²SCAN single point with electric field gradients (4 atoms, 15,884 k-points): 91 s on 4 vCPUs (Intel Xeon).", "r²SCAN single point with electric field gradients on a coarser k-mesh as a check (4 atoms, 6,272 k-points): 44 s on 4 vCPUs (Intel Xeon).", "r²SCAN single point (4 atoms, 3,468 k-points): 7 s on 4 vCPUs (AMD EPYC).", "Together these used 9.5 vCPU-minutes."]}}